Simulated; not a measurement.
{"formula": "W3Mn3C", "space_group": "Fd-3m", "property": "phonon spectrum", "method": {"name": "harmonic phonons by finite displacements in r²SCAN", "program": "The DFT code for the forces and phonopy 4.13 for the interpolation, with our own scripts for the force constants and sums", "known_error": "In our tests on crystals that r²SCAN makes magnetic metals, the highest optical frequency at Γ, without any longitudinal shift, was typically 4% from the measured one and at worst 19% (12 crystals), but it gave a stable ferromagnet (hcp Co) a large imaginary mode in two programs."}, "notes": ["The force constants are from frozen waves at 3 distinct wavevectors, on a superlattice that is at least 15 Å across.", "The electrons are smeared by 0.15 eV, which weakens any anomaly that comes from the Fermi surface.", "The sums over the modes are given whether or not the crystal survives to each temperature, and leave out anharmonicity, thermal expansion, the electrons' part and the spins' part.", "The forces are those of its calculated ferrimagnetic order at 0 K.", "The k-points can move a metal's low modes far: in our tests a denser mesh raised one by half in one metal, and made a large imaginary one real in another.", "An instability that the Fermi surface causes between the calculated wavevectors could be missed, as could a weak one to a uniform strain.", "The Debye temperature is that of a Debye spectrum with the same mean frequency, and can lie far from the usual one, which rests on the sound waves.", "The dispersion's lines are in the reciprocal axes of the conventional cell, and run from Γ up to the wave that doubles the primitive cell. A point with * is interpolated, which is least sure for the lowest branches, and can make a real mode imaginary.", "The values leave out spin–orbit coupling.", "The remaining notes are on the crystal's structure and ground state.", "r²SCAN can give a metal moments that are too large, or that the real one lacks, and can choose the wrong order."], "values": {"has_imaginary_modes": false, "highest_frequency_cm-1": 708, "optical_frequencies_at_gamma_cm-1": [96, 96, 108, 108, 108, 112, 112, 112, 114, 114, 114, 114, 114, 114, 118, 118, 118, 122, 122, 125, 134, 134, 134, 141, 141, 141, 145, 150, 150, 150, 163, 163, 163, 169, 169, 169, 188, 188, 199, 199, 199, 214, 214, 214, 220, 220, 220, 225, 225, 225, 246, 246, 250, 254, 254, 254, 261, 261, 261, 269, 269, 269, 285, 285, 285, 305, 316, 316, 316, 620, 620, 620, 644, 644, 644, 679, 697, 697, 697, 708, 708], "frequencies_at_zone_boundary_cm-1": {"L": [73, 73, 78, 78, 90, 98, 98, 105, 105, 107, 108, 108, 116, 116, 118, 119, 120, 121, 122, 122, 123, 123, 125, 128, 131, 131, 141, 146, 146, 147, 147, 152, 153, 164, 164, 166, 174, 174, 175, 178, 178, 188, 192, 201, 201, 207, 207, 221, 223, 223, 227, 240, 240, 244, 244, 251, 251, 256, 256, 261, 266, 266, 267, 267, 275, 282, 282, 288, 313, 317, 317, 317, 617, 617, 646, 646, 666, 667, 667, 675, 675, 692, 703, 703], "X": [78, 78, 83, 83, 93, 93, 102, 102, 105, 105, 110, 110, 113, 113, 115, 115, 121, 121, 122, 122, 125, 125, 126, 126, 130, 130, 143, 143, 145, 145, 148, 148, 163, 163, 172, 172, 173, 173, 177, 177, 182, 182, 186, 186, 210, 210, 210, 210, 223, 223, 235, 235, 248, 248, 248, 248, 249, 249, 260, 260, 265, 265, 270, 270, 277, 277, 281, 281, 315, 315, 319, 319, 618, 618, 654, 654, 659, 659, 670, 670, 679, 679, 699, 699]}, "dispersion_cm-1": {"(ζ, 0, 0)": {"ζ = 0": [0, 0, 0, 96, 96, 108, 108, 108, 112, 112, 112, 114, 114, 114, 115, 115, 115, 118, 118, 118, 122, 122, 125, 134, 134, 134, 141, 141, 141, 145, 150, 150, 150, 163, 163, 163, 169, 169, 169, 188, 188, 199, 199, 199, 214, 214, 214, 220, 220, 220, 225, 225, 225, 246, 246, 250, 254, 254, 254, 261, 261, 261, 269, 269, 269, 285, 285, 285, 305, 316, 316, 316, 620, 620, 620, 644, 644, 644, 679, 697, 697, 697, 708, 708], "ζ = 1/2*": [46, 46, 71, 94, 98, 100, 100, 106, 106, 109, 110, 112, 112, 112, 116, 116, 118, 120, 120, 121, 123, 123, 125, 130, 131, 131, 142, 142, 142, 149, 149, 150, 153, 164, 164, 165, 170, 170, 171, 183, 183, 193, 200, 200, 205, 205, 213, 213, 222, 222, 228, 235, 235, 241, 250, 250, 254, 254, 255, 260, 260, 268, 268, 268, 274, 282, 283, 285, 309, 317, 318, 318, 619, 619, 630, 650, 650, 651, 674, 690, 690, 695, 698, 704], "ζ = 1": [78, 78, 83, 83, 93, 93, 102, 102, 105, 105, 110, 110, 113, 113, 115, 115, 121, 121, 122, 122, 125, 125, 126, 126, 130, 130, 143, 143, 145, 145, 148, 148, 163, 163, 172, 172, 173, 173, 177, 177, 182, 182, 186, 186, 210, 210, 210, 210, 223, 223, 235, 235, 248, 248, 248, 248, 249, 249, 260, 260, 265, 265, 270, 270, 277, 277, 281, 281, 315, 315, 319, 319, 618, 618, 654, 654, 659, 659, 670, 670, 679, 679, 699, 699]}, "(ζ, ζ, 0)": {"ζ = 0": [0, 0, 0, 96, 96, 108, 108, 108, 112, 112, 112, 114, 114, 114, 115, 115, 115, 118, 118, 118, 122, 122, 125, 134, 134, 134, 141, 141, 141, 145, 150, 150, 150, 163, 163, 163, 169, 169, 169, 188, 188, 199, 199, 199, 214, 214, 214, 220, 220, 220, 225, 225, 225, 246, 246, 250, 254, 254, 254, 261, 261, 261, 269, 269, 269, 285, 285, 285, 305, 316, 316, 316, 620, 620, 620, 644, 644, 644, 679, 697, 697, 697, 708, 708], "ζ = 1/2*": [62, 66, 86, 90, 95, 95, 97, 99, 106, 108, 108, 111, 113, 116, 118, 118, 119, 120, 121, 121, 123, 125, 126, 127, 130, 131, 142, 143, 145, 145, 148, 150, 158, 164, 165, 168, 169, 169, 177, 180, 183, 190, 195, 199, 200, 206, 207, 214, 222, 228, 231, 236, 240, 240, 250, 251, 253, 256, 256, 257, 264, 266, 268, 268, 277, 280, 281, 286, 312, 317, 317, 318, 617, 620, 639, 649, 655, 666, 666, 680, 690, 691, 696, 701], "ζ = 1": [78, 78, 83, 83, 93, 93, 102, 102, 105, 105, 110, 110, 113, 113, 115, 115, 121, 121, 122, 122, 125, 125, 126, 126, 130, 130, 143, 143, 145, 145, 148, 148, 163, 163, 172, 172, 173, 173, 177, 177, 182, 182, 186, 186, 210, 210, 210, 210, 223, 223, 235, 235, 248, 248, 248, 248, 249, 249, 260, 260, 265, 265, 270, 270, 277, 277, 281, 281, 315, 315, 319, 319, 618, 618, 654, 654, 659, 659, 670, 670, 679, 679, 699, 699]}, "(ζ, ζ, ζ)": {"ζ = 0": [0, 0, 0, 96, 96, 108, 108, 108, 112, 112, 112, 114, 114, 114, 115, 115, 115, 118, 118, 118, 122, 122, 125, 134, 134, 134, 141, 141, 141, 145, 150, 150, 150, 163, 163, 163, 169, 169, 169, 188, 188, 199, 199, 199, 214, 214, 214, 220, 220, 220, 225, 225, 225, 246, 246, 250, 254, 254, 254, 261, 261, 261, 269, 269, 269, 285, 285, 285, 305, 316, 316, 316, 620, 620, 620, 644, 644, 644, 679, 697, 697, 697, 708, 708], "ζ = 1/4*": [41, 41, 62, 95, 95, 100, 100, 107, 110, 110, 111, 111, 115, 115, 115, 116, 118, 120, 120, 120, 121, 121, 125, 129, 134, 134, 141, 143, 143, 149, 149, 150, 151, 164, 164, 165, 169, 169, 171, 184, 184, 196, 201, 203, 203, 207, 207, 222, 222, 223, 225, 232, 232, 246, 246, 251, 253, 255, 255, 261, 264, 264, 268, 268, 272, 284, 284, 286, 308, 317, 317, 317, 618, 618, 630, 645, 651, 651, 676, 692, 692, 694, 704, 704], "ζ = 1/2": [73, 73, 78, 78, 90, 98, 98, 105, 105, 107, 108, 108, 116, 116, 118, 119, 120, 121, 122, 122, 123, 123, 125, 128, 131, 131, 141, 146, 146, 147, 147, 152, 153, 164, 164, 166, 174, 174, 175, 178, 178, 188, 192, 201, 201, 207, 207, 221, 223, 223, 227, 240, 240, 244, 244, 251, 251, 256, 256, 261, 266, 266, 267, 267, 275, 282, 282, 288, 313, 317, 317, 317, 617, 617, 646, 646, 666, 667, 667, 675, 675, 692, 703, 703]}}, "density_of_states": {"bin_width_cm-1": 40, "percent_of_modes": [0, 2, 18, 18, 13, 10, 16, 7, 0, 0, 0, 0, 0, 0, 0, 3, 6, 5]}, "mean_frequency_cm-1": 250, "mean_frequency_by_element_cm-1": {"W": 134, "Mn": 232, "C": 650}, "debye_temperature_of_the_mean_frequency_K": 479, "widest_gap_cm-1": 298, "branch_groups": [{"branches": 26, "range_cm-1": [0, 135], "kinetic_energy_percent": {"W": 92}}, {"branches": 42, "range_cm-1": [141, 288], "kinetic_energy_percent": {"Mn": 72, "W": 28}}, {"branches": 4, "range_cm-1": [305, 319], "kinetic_energy_percent": {"Mn": 99}}, {"branches": 12, "range_cm-1": [617, 708], "kinetic_energy_percent": {"C": 97}}], "zero_point_energy_meV_per_atom": 46.5, "vibrational_free_energy_meV_per_atom": {"50 K": 46, "100 K": 44, "200 K": 29, "298 K": 5, "600 K": -108, "1000 K": -316}, "vibrational_entropy_J_per_K_mol_atoms": {"50 K": 2.0, "100 K": 8.1, "200 K": 19.3, "298 K": 27.4, "600 K": 43.4, "1000 K": 55.8}, "isochoric_heat_capacity_J_per_K_mol_atoms": {"50 K": 5.1, "100 K": 12.7, "200 K": 19.1, "298 K": 21.5, "600 K": 23.9, "1000 K": 24.5}, "isochoric_specific_heat_at_298_K_J_per_g_K": 0.207, "mean_on_site_force_constant_N_per_m": {"W": 237, "Mn": 184, "C": 305}, "rms_displacement_along_one_axis_at_298_K_Å": {"W": 0.056, "Mn": 0.06, "C": 0.061}, "rms_displacement_along_one_axis_at_0_K_Å": {"W": 0.028, "Mn": 0.038, "C": 0.049}}, "structure": {"origin_choice": 2, "cell": {"a": 11.264}, "sites": [["W", "48f", 0.4353, 0.125, 0.125], ["Mn", "16c", 0, 0, 0], ["Mn", "32e", 0.2079, 0.2079, 0.2079], ["C", "16d", 0.5, 0.5, 0.5]], "relaxed_in": "r²SCAN", "starting_structure": "a calculated one from the Materials Project"}, "ground_state": {"method": "r²SCAN", "program": "dft", "energy_above_hull_meV_per_atom": 68, "magnetic_order": "ferrimagnetic"}, "notes_on_the_results": {"notes": ["The zone's boundary is listed only where a wave doubles the cell. The softest mode there has 90% of its kinetic energy on W, and moves the atoms mostly across the wavevector. W moves furthest."]}, "run_times": {"this_property": ["r²SCAN single point, 26 runs (spin-polarised): from 31 s (28 atoms, 6×6×6 k-mesh) to 18 min (56 atoms, 108 k-points) on 16 vCPUs (Intel Xeon), summing to 3.5 h.", "phonopy, phonon spectrum and thermal properties from given force constants (28 atoms): 2 s on 4 vCPUs (Intel Xeon).", "phonopy, phonon density of states from given force constants (28 atoms): 2 s on 4 vCPUs (Intel Xeon).", "phonopy, phonon dispersion from given force constants (28 atoms): 2 s on 4 vCPUs (Intel Xeon).", "Together these used 56 vCPU-hours."]}}